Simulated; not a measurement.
{"property": "core-level binding energies and their shifts (XPS)", "surface": "α-cristobalite SiO₂(101) with 4.9 single silanols per nm²", "species": "SiMe2(NMe2)2 (bis(dimethylamino)dimethylsilane), adsorbed whole. No atom of it is within bonding distance of the surface. It accepts 1 hydrogen bond.", "structure_from": "r²SCAN+rVV10 in our DFT code relaxed it, after a search with a learned potential. It's the lowest structure found in which the adsorbate stays whole, and its reactions, which may lead lower, weren't searched for. In that functional it lies at -1.03 eV from the clean slab and the free adsorbate.", "series": ["Core levels after adsorption of SiMe2(NMe2)2 on hydroxylated crystalline oxides, changing the oxide", "Core levels after adsorption of SiMe2(NMe2)2 on hydroxylated SiO₂, changing its form and face", "Core levels after adsorption of SiMe2(NMe2)2 on the metals, nitrides and oxides that meet in selective deposition, changing the surface", "Core levels after adsorption of SiMe2(NMe2)2 on α-cristobalite SiO₂(101), changing how the surface is ended"], "slab": "The slab was cut from the bulk crystal, with two sheets of tetrahedra. Its lowest layers are held at the bulk's places, and their cut bonds are capped with H. Its top was annealed with the learned potential PET-MAD-S 1.6, and r²SCAN+rVV10 then chose among several forms. Here its cell has 64 O, 33 Si, 34 H, 6 C and 2 N in all, on 1.63 nm², which makes 0.61 of the added species per nm².", "definition": "A binding energy is the energy that takes one electron out of that atom's core shell, with the other electrons relaxed and the nuclei held, as in the main line of an X-ray photoelectron spectrum (XPS). It counts from the clean face's vacuum level, with the substrate's own lines held where they are on the clean face, as spectra are aligned in practice. A measured spectrum counts from the sample's Fermi level, and so lies several eV lower, so it's the distances between the lines here, the substrate's included, that compare with one. A shift is this line less the other, so that a positive one is a higher binding energy. Its initial-state part is the change in the depth of the shell's Kohn–Sham level without a hole, and its final-state part is the rest, which is negative where the hole is better screened. Satellites, multiplets and vibrations are left out.", "method": "Plane-wave PAW DFT in VASP 6.6.1, in r²SCAN, HSE06 and PBEsol, all on that one structure, with a cutoff of 450 eV, real-space projectors, Gaussian smearing of 0.05 eV, the Γ point, and the Coulomb kernel cut off across the vacuum. The PAW files are O, Si_GW, H, C and N_GW. Each energy is the difference of two self-consistent total energies, with and without the hole (ΔSCF). The hole is spherical and has no spin, and the rest of the core is frozen. The runs have no spin. The electron leaves the slab. Our own classical correction turns the thin slab, with a hole in every cell, into a thick solid with one hole. It treats the hole as a charge in a layered dielectric (after Komsa and Pasquarello, Phys. Rev. Lett. 110, 095505, 2013), whose permittivity is the slab's own answer to a field in r²SCAN. With a hole the bands' fillings are held, with few or no empty bands, so VASP's warnings of too few bands and of their order are expected. The energy is minimised until a step gains under 3 meV, or for at most 16 steps (twice, if those still gain over 30), in PBEsol from the ground state's orbitals, and then in each other functional from the last one's. That aims at the state which grows out of the ground state, though where the hole pulls an empty level down, electrons can drift into it. Charges are Bader's, from critic2, and count the hole's own. They're only a rough guide to a shift, since a hole makes its atom's basin swell, and the border between two atoms of one element moves easily. So a species' gain of Bader electrons overstates what the hole draws from the slab, most of all where its atom is bonded to the surface. A bond here is a distance within about 0.4 Å of the sum of two covalent radii.", "scale": "The calculation gives only differences, so each functional is made to match one measured line of each element, which no shift depends on: Si 2p3/2 at 107.1 eV in SiH4 gas (our estimate from the 107.3 eV that Ozaki et al., 2016 give for Si 2p, which we take for the doublet's centre); N 1s at 405.52 eV in NH3 gas (as given by Jana and Herbert, 2023); C 1s at 290.84 eV in CH4 gas (as given by Wang and Chong, 2025); O 1s at 539.9 eV in H2O gas (as given by Ozaki et al., 2016).", "known_errors": "Our lab check was on OH, water and small molecules on oxides, half of them on TiO₂. r²SCAN missed 14 measured shifts between two lines of one element in one sample by 0.30 eV on average, or 11% of their mean size (HSE06 by 0.31 eV and PBEsol by 0.29 eV), and by 1.1 at most, and had the right sign in 14 of the 14 of 0.2 eV or more. It missed 4 distances between lines of unlike elements by 0.34 eV on average, or 0.16% (HSE06 by 0.26 eV and PBEsol by 0.53 eV), and by 0.5 at most. That met our own marks. It had no case like this one, with such a species on this sort of substrate, so these values' errors may be larger. On the molecules by which we chose the PAW files, r²SCAN's shifts differed on average from those of all-electron PySCF, whose whole core relaxes, by 0.18 eV for Si (7%; 6 molecules; 0.11 eV in the final-state part alone), 0.04 eV for N (1%; 8 molecules; 0.02 eV in the final-state part alone), 0.05 eV for C (1%; 10 molecules; 0.03 eV in the final-state part alone) and 0.03 eV for O (2%; 8 molecules; 0.05 eV in the final-state part alone). In tests on a few insulators and semiconductors, a line moved by 0.03 eV on average and 0.16 at most with the holes twice as far apart, at the same coverage (21 holes, in PBEsol); by 0.03 eV on average and 0.10 at most with a thicker slab (9 holes, in PBEsol); by 0.01 eV on average and 0.08 at most with a finer k-mesh (15 holes, in PBEsol); by 0.03 eV on average and 0.13 at most with a cutoff of 600 eV and exact projectors (9 holes, in r²SCAN). Between our thin slabs of one compound, the distance of the substrate's own lines from each other varies by up to about 0.4 eV (0.7 in SrTiO₃). No shift of a surface species from a free molecule was checked against measurements, and such a one also has the error of the face's vacuum level. The lines are for this coverage, and include the field of the species in the other cells. In three PBEsol tests outside metals, a quarter of the coverage moved a line by 0.14 to 0.37 eV, or 14 to 27% of the species' change to the vacuum level. A line also depends on its structure: bonds 0.02 Å shorter moved one molecule's Hf 4f by 0.22 eV.", "substrate": {"about": "Its own lines are of a hole on one atom near the clean slab's middle, which is only 4 Å under its outermost atoms, moved by their initial-state shifts to the mean of that element's atoms there.", "binding_energy_eV": {"Si 2p3/2": {"r²SCAN": 108.64, "HSE06": 108.69, "PBEsol": 108.4}, "O 1s": {"r²SCAN": 537.97, "HSE06": 537.95, "PBEsol": 537.94}}, "electronic_permittivity_in_the_slab's_middle_in_r²SCAN": 2.2, "change_of_the_vacuum_level_from_the_clean_face's_in_r²SCAN_eV": -0.6}, "lines": [{"line": "Si 2p3/2", "atom": "Si1", "which_is": "Si in SiMe2(NMe2)2 (which has no bond to the surface), bonded to 2 N and 2 C", "atoms_like_it_with_itself": 1, "bond_lengths_ang": {"N": [1.71, 1.79], "C": [1.86, 1.86]}, "height_over_the_clean_face's_outermost_heavy_atom_ang": 3.0, "binding_energy_eV": {"r²SCAN": 106.47, "HSE06": 106.5, "PBEsol": 106.4}, "shifts": [{"from": "the substrate's own line", "eV": {"r²SCAN": -2.17, "HSE06": -2.19, "PBEsol": -2.0}, "initial-state_part_in_r²SCAN_eV": -1.75, "final-state_part_in_r²SCAN_eV": -0.42}, {"from": "free SiMe2(NMe2)2's Si bonded to 2 N and 2 C", "eV": {"r²SCAN": 0.53, "HSE06": 0.53, "PBEsol": 0.5}, "initial-state_part_in_r²SCAN_eV": 1.08, "final-state_part_in_r²SCAN_eV": -0.55}], "in_r²SCAN": {"bader_charge_without_and_with_the_hole_e": [2.93, 2.43], "species'_gain_of_bader_electrons_with_the_hole": 0.06, "correction_for_the_hole's_images_already_included_eV": 2.36}}, {"line": "N 1s", "atom": "N2", "which_is": "N in SiMe2(NMe2)2 (which has no bond to the surface), bonded to 2 C and Si", "atoms_like_it_with_itself": 1, "bond_lengths_ang": {"C": [1.45, 1.45], "Si": [1.71]}, "height_over_the_clean_face's_outermost_heavy_atom_ang": 2.2, "binding_energy_eV": {"r²SCAN": 403.93, "HSE06": 403.96, "PBEsol": 404.05}, "shifts": [{"from": "free SiMe2(NMe2)2's N bonded to 2 C and Si", "eV": {"r²SCAN": 0.28, "HSE06": 0.28, "PBEsol": 0.23}, "initial-state_part_in_r²SCAN_eV": 0.88, "final-state_part_in_r²SCAN_eV": -0.6}], "in_r²SCAN": {"bader_charge_without_and_with_the_hole_e": [-1.58, -1.34], "species'_gain_of_bader_electrons_with_the_hole": 0.05, "correction_for_the_hole's_images_already_included_eV": 2.3}}, {"line": "N 1s", "atom": "N3", "which_is": "N in SiMe2(NMe2)2 (which has no bond to the surface), bonded to 2 C and Si", "atoms_like_it_with_itself": 1, "bond_lengths_ang": {"C": [1.47, 1.47], "Si": [1.79]}, "hydrogen_bonds": ["accepted from O, 1.45 Å from the H"], "height_over_the_clean_face's_outermost_heavy_atom_ang": 2.0, "binding_energy_eV": {"r²SCAN": 404.42, "HSE06": 404.45, "PBEsol": 404.54}, "shifts": [{"from": "free SiMe2(NMe2)2's N bonded to 2 C and Si", "eV": {"r²SCAN": 0.77, "HSE06": 0.77, "PBEsol": 0.73}, "initial-state_part_in_r²SCAN_eV": 1.53, "final-state_part_in_r²SCAN_eV": -0.76}], "in_r²SCAN": {"bader_charge_without_and_with_the_hole_e": [-1.47, -1.31], "species'_gain_of_bader_electrons_with_the_hole": 0.13, "correction_for_the_hole's_images_already_included_eV": 2.28}}, {"line": "C 1s", "atom": "C4", "which_is": "C in SiMe2(NMe2)2 (which has no bond to the surface), bonded to 3 H and N", "atoms_like_it_with_itself": 4, "bond_lengths_ang": {"H": [1.09, 1.1, 1.1], "N": [1.45]}, "height_over_the_clean_face's_outermost_heavy_atom_ang": 2.1, "binding_energy_eV": {"r²SCAN": 291.12, "HSE06": 291.13, "PBEsol": 291.06}, "shifts": [{"from": "free SiMe2(NMe2)2's C bonded to 3 H and N", "eV": {"r²SCAN": 0.08, "HSE06": 0.08, "PBEsol": 0.04}, "initial-state_part_in_r²SCAN_eV": 0.69, "final-state_part_in_r²SCAN_eV": -0.61}], "in_r²SCAN": {"bader_charge_without_and_with_the_hole_e": [0.38, -0.74], "species'_gain_of_bader_electrons_with_the_hole": 0.04, "range_of_the_like_atoms'_initial-state_shifts_from_this_one_eV": [-0.13, 0.25], "correction_for_the_hole's_images_already_included_eV": 2.29}}, {"line": "C 1s", "atom": "C5", "which_is": "C in SiMe2(NMe2)2 (which has no bond to the surface), bonded to 3 H and Si", "atoms_like_it_with_itself": 2, "bond_lengths_ang": {"H": [1.09, 1.09, 1.09], "Si": [1.86]}, "height_over_the_clean_face's_outermost_heavy_atom_ang": 3.4, "binding_energy_eV": {"r²SCAN": 290.03, "HSE06": 290.06, "PBEsol": 290.06}, "shifts": [{"from": "free SiMe2(NMe2)2's C bonded to 3 H and Si", "eV": {"r²SCAN": 0.46, "HSE06": 0.46, "PBEsol": 0.43}, "initial-state_part_in_r²SCAN_eV": 0.93, "final-state_part_in_r²SCAN_eV": -0.47}], "in_r²SCAN": {"bader_charge_without_and_with_the_hole_e": [-0.7, -1.39], "species'_gain_of_bader_electrons_with_the_hole": 0.04, "correction_for_the_hole's_images_already_included_eV": 2.39}}], "agreement_of_the_functionals": {"shifts_whose_sign_they_agree_on": 5, "shifts_whose_sign_they_disagree_on": 0, "other_shifts_within_0.1_eV_of_zero_in_one_or_more": 1, "their_mean_span": "0.06 eV, or 9% of the shifts' mean size"}, "clean_face's_top_atoms'_binding_energies_in_r²SCAN_eV": ["Si bonded to 4 O, 1.4 Å deep: 108.74", "Si bonded to 4 O, 1.8 Å deep: 108.64", "Si bonded to 4 O, 2.3 Å deep: 108.73", "Si bonded to 4 O, 2.9 Å deep: 108.63"], "structure": {"about": "In Å, with z along the outward normal. The atoms with lines are numbered, and the rest of the species and the slab's nearest atoms follow.", "cell_ang": [[12.857, 0.0, 0.0], [-2.052, 12.692, 0.0], [0.0, 0.0, 24.0]], "atoms": ["Si1 0.00 0.00 0.00", "N2 0.05 1.49 -0.84", "N3 0.62 -1.32 -1.04", "C4 1.23 2.32 -0.91", "C5 -1.76 -0.47 0.40", "H -1.79 -1.27 1.14", "H -2.29 0.39 0.82", "H -2.30 -0.80 -0.49", "C 1.07 0.07 1.53", "H 0.77 0.90 2.17", "H 2.13 0.20 1.30", "H 0.97 -0.85 2.10", "C -1.01 1.95 -1.72", "H -0.68 1.98 -2.76", "H -1.88 1.30 -1.66", "H -1.32 2.96 -1.45", "H 1.68 2.32 -1.91", "H 1.99 1.99 -0.20", "H 0.98 3.36 -0.67", "C 0.54 -2.68 -0.50", "C 1.95 -1.07 -1.61", "H -0.47 -2.90 -0.16", "H 1.23 -2.83 0.34", "H 0.81 -3.40 -1.28", "H 2.01 -0.05 -1.99", "H 2.14 -1.75 -2.44", "H 2.74 -1.22 -0.86", "H -0.30 -1.38 -2.16", "O -0.99 -1.51 -3.00", "O 0.54 0.30 -4.30", "H -0.90 -3.86 -3.19", "O 1.67 -3.03 -4.73", "H 1.93 4.87 -2.98", "O -0.69 3.69 -5.02", "H -3.31 -1.65 -3.02", "O 1.02 4.75 -3.30", "O 2.92 -4.51 -2.89", "O -0.73 -4.81 -3.29", "H -4.50 0.79 -2.91", "O 1.67 2.67 -4.85", "Si 3.03 -3.85 -4.37", "H 2.47 -5.35 -2.82", "O 4.26 -2.81 -4.32", "O -2.05 0.13 -4.75", "Si -0.72 -0.73 -4.37", "O 3.05 0.51 -4.99", "O -4.79 1.71 -2.98", "Si 0.85 4.06 -4.76", "O -3.20 3.46 -4.30", "Si 1.57 1.11 -5.25", "O 4.82 1.58 -3.31"]}, "run_times": ["the ground state of a slab in VASP, in PBEsol and then r²SCAN and then HSE06, with its answer to a field (139 atoms): 1,546 s on 16 vCPUs (AMD EPYC).", "a core hole of a slab in VASP, in PBEsol and then r²SCAN and then HSE06, 5 runs (139 atoms): 910 to 1,332 s each on 16 vCPUs (AMD EPYC, Intel Xeon)."]}